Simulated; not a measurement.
{"step": "AlH2(dmap)* → AlH2* + dmap*", "abbreviations": {"dmap": "1-dimethylamino-2-propoxide, C5H12NO"}, "face": "Ni₂Al₃(10-11)", "about": "Part of a network of reactions for the thermal atomic layer deposition of Ni2Al3 on itself. The slab was cut from the crystal at rev-vdW-DF2's lattice (a = 4.023, c = 4.895 Å), and is 8.5 Å thick, with its lowest 56% of atoms held and Al outermost. In rev-vdW-DF2 it had the lowest surface energy of 27 endings of 9 low-index faces that aren't polar, each in its smallest cell, at chemical potentials midway between those of the film's equilibria with its two neighbouring solids. In rev-vdW-DF2's tests of this slab with Cl, CO and an adatom, a finer k-mesh than the energies' moved an energy of adsorption by up to 0.01 eV (0.9%), a wider cell (where the site was the same) by 0.01 eV (0.9%), and more held layers by 0.04 eV (2.9%), where the percentages are of those energies' mean size.", "method": "Plane-wave PAW DFT in our DFT code. rev-vdW-DF2 made the structures and vibrations, from starts that learned potentials proposed, and r²SCAN+rVV10, optB88-vdW and RPBE are single points on those structures. optB88-vdW is close kin to rev-vdW-DF2, so their agreement shows little, and RPBE has no dispersion, so it binds large fragments too weakly. A star marks what is adsorbed. Each fragment is alone in its cell on a clean face, where a film that grows is crowded and rough. Energies are electronic, with no zero-point energy unless they say so. The slab is Al60Ni30, with its lowest 50 atoms held, in a cell of 1.21 nm² by 27.5 Å, with a dipole correction. Its k-mesh is 2×2 shifted for structures and 3×3 for energies, which are extrapolated from a Gaussian smearing of 0.2 eV. Each energy had a search for lower electronic states. rev-vdW-DF2's also tested for a magnet, and the other methods have spin only where it found one. Wavenumbers are with the slab held still, so by the reduced mass the stretch of a bond to one of its atoms is too low, by up to about half where that atom is much the lighter. Reactants and products are each at their lowest found, and apart, from runs that aren't among those timed here. Free molecules and solids were relaxed in rev-vdW-DF2 too, in cells and meshes of their own, and each method has one cutoff for them and the slab. Atoms count as bonded within 1.22 times the sum of their covalent radii plus 0.1 Å, and hollows of different stacking aren't told apart.", "search": "The learned potential PET-MAD began 32 scans, and refined the lowest, which it also tried at 24 other places. Another learned potential climbed from 32 copies of the lowest tops. DFT tried 3 of the lowest paths, and a lower one may exist. Moves between sites and conformers are taken to be faster than the step. One calculator jumped between all these structures, which is the likely cause of any warning on its trajectory's energy.", "known_errors": ["Against 15 barriers of small molecules on Ru, Rh, Ir and NiAl, derived from measurements (three are those of functionals that match molecular beams, one of them RPBE), the mean absolute error was 0.41 eV (46% of the mean size) in rev-vdW-DF2, 0.50 (55%) in r²SCAN+rVV10, 0.35 (39%) in optB88-vdW and 0.16 (18%) in RPBE. On average rev-vdW-DF2 put the 7 from the gas 0.56 eV (77%) too low, the 5 splittings on the surface 0.29 eV (31%) too low and the 3 recombinations 0.28 eV (22%) too high. In rev-vdW-DF2, 29 differences between them of over 0.2 eV (0.87 on average) were 58% off, and 86% had the right sign. So rev-vdW-DF2 missed our pass mark (0.2 eV and 25%, with differences under 50% off and 85% right in sign). RPBE met it. Trends between faces are barely tested. No measured case had a halogen, a precursor or a large ligand, or was on Mo or a silicide.", "In all 26 whole reactions that were checked against tabulated enthalpies (of metal halides, carbonyls and RuO₄), all four methods put the way from the gaseous precursor to the film too far uphill, by a mean 1.6 to 1.9 eV a molecule (47% to 57% of the mean size). Their spread doesn't show this error, and how it's shared among the steps is unknown.", "A random 162 steps were searched again on PET-MAD alone, about three times as hard and from another seed. In rev-vdW-DF2 its top was over 0.1 eV lower (about 14% of a typical barrier) in 24, and that much higher in 11. Only 10 of the lower ones were converged saddles that lead to the products, and those were at most 0.5 eV lower.", "As a test of the program alone, VASP made r²SCAN+rVV10 single points on the same structures for 1099 steps of smaller fragments without spin. Its barriers differed from our DFT code's by a mean 0.004 eV (0.6% of their mean size), and by at most 0.03."], "outcome": "The top is a saddle that was converged on DFT's forces, with a negative curvature along its mode. DFT relaxations from its two sides gave the structures before and after it. Those could stop at 0.05 eV/Å, so either may be a shelf and no true minimum. It's the highest point of a path of several stages, not all of which DFT followed.", "top_above_the_reactants_eV": {"rev-vdW-DF2": 1.39, "r²SCAN+rVV10": 1.66, "optB88-vdW": 1.43, "RPBE": 1.45, "range": "0.27 eV, 18% of their mean size (0.27 eV without RPBE)"}, "top_above_the_free_molecule_eV": {"rev-vdW-DF2": -1.16, "r²SCAN+rVV10": -1.25, "optB88-vdW": -1.11, "RPBE": 0.05, "range": "1.30 eV, 146% of their mean size (0.14 eV without RPBE)", "signs": "differ, but only by RPBE's"}, "reaction_energy_eV": {"rev-vdW-DF2": 0.15, "r²SCAN+rVV10": 0.37, "optB88-vdW": 0.11, "RPBE": 0.21, "range": "0.26 eV, 124% of their mean size (0.26 eV without RPBE)", "signs": "agree"}, "rates": {"about": "By transition-state theory, at kT/h over the highest in free energy of the top and the two sides, with no tunnelling, diffusion or count of equivalent paths. Where two fragments meet, a constant is per site, and is to be multiplied by both coverages. The adsorbate's atoms vibrate harmonically on a rigid slab, with imaginary modes and those under 50 cm⁻¹ raised to that, which understates the entropy of what is loosely bound.", "°C": [200, 300, 400], "forward": {"rev-vdW-DF2_zero_point_change_to_the_top_eV": -0.07, "rev-vdW-DF2_prefactor_over_the_top_at_300_°C_per_s": "6.9e+12", "log10_rate_constant_per_s": {"rev-vdW-DF2": [-1.3, 1.2, 3.0], "r²SCAN+rVV10": [-4.2, -1.2, 1.0], "optB88-vdW": [-1.7, 0.9, 2.7], "RPBE": [-2.0, 0.7, 2.5], "range": [2.9, 2.4, 2.0], "range_without_RPBE": [2.9, 2.4, 2.0]}}, "backward": {"rev-vdW-DF2_zero_point_change_to_the_top_eV": 0.0, "rev-vdW-DF2_prefactor_over_the_top_at_300_°C_per_s": "4.2e+12", "log10_rate_constant_per_s": {"rev-vdW-DF2": [-0.7, 1.7, 3.3], "r²SCAN+rVV10": [-1.2, 1.2, 3.0], "optB88-vdW": [-1.4, 1.1, 2.8], "RPBE": [-0.6, 1.8, 3.4], "range": [0.8, 0.7, 0.6], "range_without_RPBE": [0.7, 0.6, 0.5]}}, "from_the_gas": {"about": "Of an ideal gas that is trapped at every collision, and then either leaves or takes this step, on 15 sites a nm².", "collisions_per_site_and_s_at_10_Pa": [7100.0, 6400.0, 5900.0], "log10_chance_per_collision": {"rev-vdW-DF2": [0.0, 0.0, 0.0], "r²SCAN+rVV10": [0.0, 0.0, 0.0], "optB88-vdW": [0.0, 0.0, 0.0], "RPBE": [-7.0, -6.8, -6.6], "range": [7.0, 6.8, 6.6], "range_without_RPBE": [0.0, 0.0, 0.0]}}}, "in_rev-vdW-DF2": {"apart": {"AlH2(dmap)*": "Al to 4 Al and 1 Ni; O to 1 Al; H to 1 Al (×2)", "AlH2*": "Al to 4 Al; H to 1 Al (×2)", "dmap*": "O to 2 Al; N to 1 Al"}, "along_the_path": {"before": {"eV_against_the_top_on_the_structures_mesh": -0.55, "parting_Al1–O8_Å": 1.84, "bonded": "Al to 4 Al and 1 Ni; O to 1 Al; H to 1 Al"}, "top": {"eV_against_the_top_on_the_structures_mesh": 0.0, "parting_Al1–O8_Å": 2.51, "bonded": "Al to 3 Al and 2 Ni; O to 2 Al; N to 1 Al; H to 1 Al"}, "after": {"eV_against_the_top_on_the_structures_mesh": -0.1, "parting_Al1–O8_Å": 3.26, "bonded": "Al to 3 Al and 2 Ni; O to 2 Al; N to 1 Al; H to 1 Al"}}, "at_the_top": {"bonds_to_the_slab_Å": {"Al1–Ni(s)": [2.52, 2.61], "Al1–Al(s)": [2.54, 2.63, 3.12], "O8–Al(s)": [1.9, 2.06], "N12–Al(s)": [2.33], "H22–Al(s)": [1.75]}, "own_bonds_Å": {"C2–C6": 1.52, "C6–O8": 1.45, "C6–C9": 1.52, "C9–N12": 1.49, "N12–C13": 1.48, "N12–C17": 1.48, "Al1–H21": 1.61, "Al1–H22": 1.73}, "bader_charge_e": -0.99, "bader_charges_e": {"Al1": 1.65, "C2": 0.02, "C6": 0.44, "O8": -1.45, "C9": 0.29, "N12": -1.06, "C13": 0.29, "C17": 0.29}, "work_function_eV": {"clean": 3.87, "with_it": 3.0}, "d_band_centre_of_the_bonded_atoms_when_clean_eV": -2.22, "largest_move_of_a_slab_atom_Å": 0.9, "wavenumbers_cm-1": "77i 59 70 82 129 145 169 195 201 233 255 267 274 279 323 332 414 449 459 464 498 519 568 633 819 829 906 915 989 999 1040 1068 1077 1116 1154 1179 1227 1263 1295 1300 1302 1309 1361 1369 1382 1408 1419 1421 1430 1436 1440 1441 1446 1783 2862 2894 2898 2912 2930 2966 2979 2986 2995 3009 3010 3027", "structure_Å": "Al1 0.00 0.00 1.08; C2 2.39 -2.04 3.60; H3 2.60 -2.49 4.58; H4 3.32 -2.05 3.00; H5 2.08 -0.99 3.74; C6 1.30 -2.82 2.88; H7 1.62 -3.87 2.71; O8 1.01 -2.24 1.58; C9 -0.03 -2.78 3.62; H10 0.04 -3.26 4.61; H11 -0.30 -1.72 3.76; N12 -1.10 -3.42 2.81; C13 -1.12 -4.87 3.06; H14 -0.14 -5.31 2.82; H15 -1.38 -5.08 4.11; H16 -1.88 -5.34 2.40; C17 -2.41 -2.85 3.21; H18 -2.58 -3.01 4.29; H19 -3.21 -3.36 2.66; H20 -2.44 -1.78 2.98; H21 -0.81 0.11 2.46; H22 1.57 0.57 1.53; Ni(s) -0.29 1.45 -1.08; Ni(s) 0.42 -1.05 -1.17; Al(s) -0.60 -3.02 0.57; Al(s) -1.86 -0.97 -0.51; Al(s) 1.97 1.09 -0.10; Al(s) 2.03 -2.33 -0.02"}}, "notes": ["No barrier was sought between the gas and its adsorbed state."], "notes_on_the_results": {"doubts": ["The top moves an atom of the slab by 0.9 Å, so it doesn't simply lie on the face as that was cut."]}, "run_times": ["a search for a fragment's poses with the learned potential PET-MAD (112 atoms): 870 s on 16 vCPUs (AMD EPYC).", "a search for a step's saddles with the learned potential PET-MAD (112 atoms): 2,939 s on 16 vCPUs (Intel Xeon).", "rev-vdW-DF2 search for a saddle and its ends in our DFT code, with the learned potential PET-MAD choosing the steps (112 atoms): 3,211 s on 16 vCPUs (Intel Xeon).", "rev-vdW-DF2 relaxation of a slab in our DFT code (90 atoms): 31 s on 16 vCPUs (AMD EPYC).", "rev-vdW-DF2 single point on a slab in our DFT code, with a search for lower electronic states, 3 runs (90 to 112 atoms): 22 to 587 s each on 16 vCPUs (AMD EPYC, Intel Xeon).", "r²SCAN+rVV10 single point on a slab in our DFT code, with a search for lower electronic states, 2 runs (90 to 112 atoms): 209 to 540 s each on 16 vCPUs (Intel Xeon).", "optB88-vdW single point on a slab in our DFT code, with a search for lower electronic states, 2 runs (90 to 112 atoms): 123 to 130 s each on 16 vCPUs (Intel Xeon).", "RPBE single point on a slab in our DFT code, with a search for lower electronic states, 2 runs (90 to 112 atoms): 45 to 205 s each on 16 vCPUs (AMD EPYC, Intel Xeon).", "searches for saddles and their ends with a learned potential, and not DFT (112 atoms): 12 s on one shared H100.", "rev-vdW-DF2 force constants of an adsorbate by finite differences in our DFT code, 4 runs (112 atoms): 416 to 1,873 s each on 16 vCPUs (AMD EPYC, Intel Xeon)."]}